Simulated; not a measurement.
{"formula": "MgZnTi2O6", "space_group": "C2/c", "property": "refractive index and optical absorption", "method": {"name": "r²SCAN by independent particles, moved to HSE06's gap, without excitons, local fields, phonons or spin–orbit coupling", "program": "dft", "known_error": "In our tests on 54 crystals with direct gaps over 1.2 eV, it missed the refractive index measured below the gap by 3% on average, while Abbe numbers were about a quarter too high, and absorption near the edge was often only half the measured."}, "notes": ["The onsets share the error of HSE06's gap. In our tests on 35 oxides of early transition metals to which it gave over 4 eV, HSE06's gap was always wider than the measured one, mostly an edge of absorption, by 1.0 eV on average.", "Coordinates of k are in the reciprocal axes of the conventional cell.", "The remaining notes are on the crystal's structure and ground state.", "In a wide-gap oxide of Ti, V, Nb, Ta, Mo or W, the gap in r²SCAN is typically 0 to 15% below the measured edge of absorption, by our tests."], "values": {"refractive_index_at_long_wavelengths": 1.98, "electronic_permittivity": 3.94, "refractive_index_at_589_nm": 2.03, "refractive_index_at_589_nm_by_polarisation": {"at 35° from c": 1.96, "along b": 2.03, "at 46° from a": 2.09}, "birefringence_at_long_wavelengths": 0.115, "birefringence_at_589_nm": 0.126, "abbe_number": 33, "onset_of_direct_absorption_at_1_per_μm_eV": 5.22, "onset_above_band_gap_eV": 0.15, "onset_of_direct_absorption_at_10_per_μm_eV": 5.56, "direct_absorption_at_589_nm_per_μm": 0, "efficiency_of_an_ideal_solar_cell_0.5_μm_thick_by_direct_absorption_percent": 0.0}, "structure": {"cell": {"a": 9.753, "b": 9.07, "c": 5.322, "beta": 101.61}, "sites": [["Mg", "4e", 0, 0.0887, 0.25], ["Zn", "4e", 0, 0.7399, 0.25], ["Ti", "8f", 0.1934, 0.4064, 0.2951], ["O", "8f", 0.116, 0.2537, 0.1169], ["O", "8f", 0.1165, 0.0888, 0.6273], ["O", "8f", 0.134, 0.4249, 0.6058]], "relaxed_in": "r²SCAN", "starting_structure": "a calculated one from the Alexandria database"}, "ground_state": {"method": "r²SCAN", "program": "dft", "energy_above_hull_meV_per_atom": 102, "magnetic_order": "none"}, "notes_on_the_results": {"notes": ["Every transition is moved up by 1.30 eV, which makes the least direct gap 5.16 eV, as in HSE06. The band gap in HSE06 is 5.06 eV, and without phonons nothing is absorbed between the two.", "The transition across r²SCAN's least direct gap, at a point near k = (0.53, 0.01, −0.08), is weak: its Kane energy 2|p|²/m is 0.10 eV, as a mean over polarisations. The first transition at that point whose mean Kane energy is 1 eV or more lies 1.57 eV higher.", "Some polarisation reaches 1 per μm at 5.16 eV, and at 5.46 eV all of them do, a spread of 0.30 eV. The first polarisation lies at 50° from a and the last at 37° from a, 87° apart.", "Up to 12 eV, the mean ε₂, smoothed by 0.1 eV, has a peak of 6.4 at 7.9 eV.", "The remaining notes are on the crystal's structure and ground state.", "Another structure of this formula, one from the Materials Project in space group R3, lies 97 meV per atom below the crystal."]}, "run_times": {"this_property": ["HSE06 single point with band energies (20 atoms, 24 k-points, bands at 6 k-points): 14 s on 16 vCPUs (AMD EPYC).", "r²SCAN single point with independent-particle optics (20 atoms, 75 k-points, 156 bands, k·p interpolation between the k-points): 63 s on 4 vCPUs (AMD EPYC).", "r²SCAN single point with independent-particle optics (20 atoms, 75 k-points, 1 k-point for the optics, 53 empty bands): 17 s on 4 vCPUs (AMD EPYC).", "Together these used 9.1 vCPU-minutes."]}}